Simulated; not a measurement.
{"formula": "BaMg2P2", "space_group": "P-3m1", "property": "point defect", "of": {"defect": "interstitial Mg"}, "method": {"name": "DD-RSH-CAM supercell at one k-point, with the atoms held where r²SCAN+rVV10 left them after a search in PBEsol, and corrected for its size", "program": "VASP 6.6.1, with our DFT code for the band gap and the permittivities, and pydefect 0.10.1 for the correction", "known_error": "This sort of defect wasn't checked systematically, but donors' levels deeper than 0.1 eV were 0.4 eV from measured ones on average, and anion vacancies' 0.2 eV."}, "notes": ["Charges from +2 to 0 were calculated, in a supercell of 50 atoms whose images lie 10.7 Å apart. There, at one mean-value k-point, away from Γ, VASP relaxed six defect structures with PBEsol, and then, with r²SCAN+rVV10, the best at each charge that the defect held. A relaxation stops, often at its first step in the second functional, once it is predicted to gain under 4 meV more in the first or 8 meV in the second, and that gain is counted. One that runs out of steps may have up to 50 meV left. The size correction (after Kumagai and Oba) uses a static permittivity of 13.3 to 15.6 by axis.", "Only its likeliest places were calculated, so a lower one may have been missed. Only the nearest neighbours are listed, so longer bonds may be left out.", "A shallow level's depth isn't the hybrid's own, since the model takes its mass and permittivity from the study in r²SCAN.", "The remaining notes are on the crystal's structure and ground state.", "The gap in r²SCAN+rVV10 is typically 20 to 30% too narrow, by our tests."], "caution": "Some of these results are doubtful; see the notes after them.", "values": {"host_band_gap_eV": 1.99, "stable_charges": [2, 1, 0], "further_charges_may_be_stable": true, "transition_levels": [{"charges": "+2/+1", "above_valence_band_eV": 1.88, "below_conduction_band_eV": 0.11, "kind": "shallow donor"}, {"charges": "+1/0", "above_valence_band_eV": 1.96, "below_conduction_band_eV": 0.03, "kind": "shallow donor"}]}, "structure": {"cell": {"a": 4.354, "c": 7.581}, "sites": [["Ba", "1a", 0, 0, 0], ["Mg", "2d", "1/3", "2/3", 0.3772], ["P", "2d", "1/3", "2/3", 0.7231]], "relaxed_in": "r²SCAN+rVV10", "starting_structure": "a calculated one from the Materials Project"}, "ground_state": {"method": "r²SCAN+rVV10", "program": "our DFT code", "energy_above_hull_meV_per_atom": 0, "magnetic_order": "none"}, "notes_on_the_results": {"notes": ["VASP then ran DD-RSH-CAM on two of the defect's structures and on the perfect cell, with the atoms held. Those are the states that were stable in r²SCAN or might become so, and the hybrid hasn't tested any other charge. The valence-band top is the perfect cell's highest level, moved by r²SCAN's step from its k-point to the true top, and the gap of 2.0 eV is DD-RSH-CAM's by our DFT code. DD-RSH-CAM's share of exact exchange falls from 100% at short range to 14% at long range, which is the inverse of the crystal's electronic permittivity, and is half way between at 0.4 Å.", "As the Fermi level rises through the gap, the defect's charge goes from +2 to +1, then 0. (+2/+1) is shallow: no deeper state of its electron was found, and a hydrogen-like model with a calculated band mass of 0.41 free-electron masses binds it by roughly 0.11 eV. (+1/0) is shallow: no deeper state of its electron was found, and a hydrogen-like model with a calculated band mass of 0.41 free-electron masses binds it by roughly 0.028 eV. No negative state was found to be stable in the gap.", "Counting from the valence-band top, the study from r²SCAN+rVV10's energies, in HSE06's gap of 1.8 eV, has (+2/+1) shallow, about 0.11 eV from the conduction-band bottom by a hydrogen-like model; (+1/0) shallow, about 0.028 eV from the conduction-band bottom by a hydrogen-like model.", "At a charge of +2, it has 6 Mg at 2.87 Å, 6 P at 2.89 Å and 2 Ba at 3.83 Å.", "In DD-RSH-CAM some of the charge is in a band at a charge of +1, so that state is left out.", "No run was made at a negative charge, since the search stops where PBEsol shows no level of the defect's own for more electrons, so such a state isn't ruled out.", "These further numbers aren't settled. A state at a charge of +1 isn't counted, since some of the charge is in a band. If it is counted, then by DD-RSH-CAM's own states, at +2 and +1, (+2/+1) lies 0.26 eV below the conduction-band bottom. The energy of so spread an electron depends on the cell. At its one k-point, the perfect crystal's lowest empty level lies 0.46 eV above the conduction-band bottom, and the electron gains up to 0.23 eV by exchange with itself."]}, "run_times": {"this_property": ["Our DFT code, r²SCAN DFPT permittivity and Born charges with their ground state (5 atoms, 144 k-points, further k-points of its own for the field's response): 28 s on 4 vCPUs (AMD EPYC).", "Our DFT code, RPA@r²SCAN dielectric matrix at one q-point with its ground state (5 atoms, 4 k-points, 1,117 empty bands, 150 eV screening cutoff): 8 s on 16 vCPUs (AMD EPYC).", "Our DFT code, DD-RSH-CAM single point (5 atoms, 144 k-points): 21 s on 16 vCPUs (AMD EPYC).", "Our DFT code, r²SCAN single point, 2 runs (5 atoms): 5 s (81 k-points) and 7 s (375 k-points) on 4 vCPUs (AMD EPYC).", "Our DFT code, r²SCAN single point with band energies, 4 runs (5 atoms): from 4 s (81 k-points, bands at 12 k-points) to 7 s (81 k-points, bands at 68 k-points) on 4 vCPUs (AMD EPYC), summing to 23 s.", "Our DFT code, HSE06 single point (5 atoms, 144 k-points): 18 s on 16 vCPUs (AMD EPYC).", "Our DFT code, r²SCAN DFPT Γ-point phonons, permittivity and Born charges with their ground state (5 atoms, 144 k-points, further k-points of its own for the field's response): 20 s on 16 vCPUs (AMD EPYC).", "pydefect, finite-size charge corrections, 7 runs: 2 to 3 s each on 4 vCPUs, summing to 15 s.", "Its runs, timed or not, include those on the perfect crystal, and the semilocal search for the defect's structures."]}}